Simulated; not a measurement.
{"formula": "Mg3MoN4", "space_group": "Pmn2_1", "property": "point defect", "of": {"defect": "N vacancy", "site": ["N", "4b", 0.2305, 0.6774, 0.5976]}, "method": {"name": "r²SCAN supercell at one k-point, searched from several starting structures in PBEsol, corrected for its size, and set against HSE06's band edges", "program": "VASP 6.6.1, with our DFT code for the band edges and the permittivity, and pydefect 0.10.1 for the correction", "known_error": "Seven anion vacancies' levels were 0.6 eV from measured ones on average; formation energies were 0.5 eV off for Schottky and Frenkel pairs, nearly all in halides, and a like calculation of neutral oxygen vacancies was 0.8 eV off."}, "notes": ["The remaining notes are on the crystal's structure and ground state.", "The gap in r²SCAN is typically 20 to 30% too narrow, by our tests."], "caution": "Some of these results are doubtful; see the notes after them.", "structure": {"cell": {"a": 6.726, "b": 5.816, "c": 5.229}, "sites": [["Mg", "2a", 0, 0.1612, 0], ["Mg", "4b", 0.2476, 0.3309, 0.4993], ["Mo", "2a", 0, 0.8293, 0.4906], ["N", "2a", 0, 0.1351, 0.5969], ["N", "2a", 0, 0.8266, 0.1381], ["N", "4b", 0.2305, 0.6774, 0.5976]], "relaxed_in": "r²SCAN", "starting_structure": "a calculated one from the Materials Project"}, "values": {"host_band_gap_eV": 4.25, "stable_charges": [2, 1, 0, -1], "further_charges_may_be_stable": true, "transition_levels": [{"charges": "+2/+1", "above_valence_band_eV": 0.86, "below_conduction_band_eV": 3.39}, {"charges": "+1/0", "above_valence_band_eV": 3.08, "below_conduction_band_eV": 1.18}, {"charges": "0/-1", "above_valence_band_eV": 3.6, "below_conduction_band_eV": 0.66}], "formation_energy_with_fermi_level_at_valence_band_top_eV": {"+3": -0.69, "+2": -0.9, "+1": -0.04, "0": 3.03, "-1": 6.63, "-2": 11.26}, "formation_energy_with_fermi_level_in_mid_gap_eV": 2.08, "growth_for_these_energies": {"chemical_potentials_from_elements_at_0_K_eV": {"N": -1.0}, "in_equilibrium_with": ["solid Mg₃N₂ from the Materials Project", "solid MgMoN₂ from the Materials Project"]}, "unpaired_electrons": {"+2": 1, "+1": 0, "0": 1, "-1": 2}, "capture_of_a_carrier": {"charge_before": 0, "captures": "hole", "zero_phonon_line_eV": 3.08, "relaxation_energy_eV": 0.59, "mean_phonon_energy_meV": 82, "huang_rhys_factor": 7.2, "classical_barrier_to_nonradiative_capture_eV": 2.62, "emission_peak_if_radiative_eV": 2.49, "emission_width_at_300_K_eV": 0.54}}, "ground_state": {"method": "r²SCAN", "program": "our DFT code", "energy_above_hull_meV_per_atom": 0, "magnetic_order": "none"}, "notes_on_the_results": {"notes": ["Charges from +3 to −3 were calculated, in a supercell of 64 atoms whose images lie 10.3 Å apart. There, at one mean-value k-point, away from Γ, VASP relaxed 17 defect structures with PBEsol, and then, with r²SCAN, the best at each charge that the defect held. A relaxation stops, often at its first step in the second functional, once it is predicted to gain under 4 meV more in the first or 8 meV in the second, and that gain is counted. One that runs out of steps may have up to 50 meV left. The size correction (after Kumagai and Oba) uses a static permittivity of 8.6 to 10.8 by axis. Of three sites it is on the one that is lowest at a charge of +3, by 0.04 and 0.35 eV in PBEsol. Its other charges were started only there, and on another site its levels may differ.", "Aligned by the mean electrostatic potential, HSE06's valence-band top lies 0.54 eV below r²SCAN's, and its conduction-band bottom 0.25 eV above r²SCAN's, whose gap is 3.46 eV with the supercell's settings. Unless it is said below, a deep level stays put while those edges move, so its depth changes by that edge's shift.", "At a charge of +2, with one unpaired electron and 69% of the atoms' spin on one Mo, its nearest Mo (at first 1.87 Å away) moves about 0.05 Å outwards, and its 3 nearest Mg (at first 2.10 Å away) move by 0.2 to 0.5 Å outwards. At a charge of +1, its nearest Mo (at first 1.87 Å away) moves about 0.05 Å outwards, and its 3 nearest Mg (at first 2.10 Å away) move about 0.1 Å outwards. At a charge of 0, with one unpaired electron and 70% of the atoms' spin on one Mo, its nearest Mo (at first 1.87 Å away) moves by under 0.05 Å on average, and its 3 nearest Mg (at first 2.10 Å away) move about 0.05 Å outwards. At a charge of −1, with two unpaired electrons and 70% of the atoms' spin on one Mo, its nearest Mo (at first 1.87 Å away) moves about 0.1 Å inwards, and its 3 nearest Mg (at first 2.10 Å away) move about 0.05 Å inwards.", "By these energies the crystal can't form from N₂ at 1000 K and 1 bar (−1.03 eV for N), so the growth that needs the least of that gas is taken, whether or not it is the best.", "At a charge of 0 the defect can capture a hole from the valence-band top, which frees 3.08 eV. The atoms then move, by 1.2 amu^½ Å in mass-weighted distance, and give 0.59 eV to phonons, so the emission peaks at 2.49 eV. Of that relaxation, 0.21 eV is the correction for the cell's size, mostly for the ions' polarisation beyond it. The motion and its forces are only those within the cell. By the forces that set off that motion, the phonons' mean energy is 82 meV, and so the Huang–Rhys factor is 7.2. That makes the band 0.52 eV wide at half its height in the cold, and 0.54 eV at 300 K. The two states' parabolas cross 2.6 eV up, which is the classical barrier to capture without light. Any error in HSE06's gap passes into these energies. Stiff modes rule the phonons' mean energy, so the Huang–Rhys factor is a lower bound. In our tests in GaN, this method's emission peaks were 0.15 to 0.9 eV too low.", "A separate search, for the crystal's doping limits, found this defect lower, with a formation energy at the valence-band top of −0.30 eV at a charge of +1 and 6.28 eV at −1, though perhaps on another site. So a stable charge or a level may be missing or wrong here.", "These numbers aren't settled, and are only for information. With the Fermi level at the valence-band top, the formation energy came out at 16.37 eV at a charge of −3.", "With the Fermi level less than 0.45 eV above the valence-band top its energy is below zero, so it would form until it had pushed the Fermi level back.", "At a charge of −2, where it isn't stable, the last carriers may be the band's own, which only so small a cell holds near the defect. The size correction reaches 1.6 eV, so the energy at a charge of +3 is less sure. Each charge's spin was chosen at a k-point that splits degenerate levels, and in PBEsol unless another came close there, so a higher one may be the true one. HSE06 often makes so wide a gap too narrow, by a few tenths of an eV or, in the widest, by over 2 eV, so levels may lie further from one edge or both than is given, and one just inside the true gap may be missed. The edges' error also passes into the formation energies of charged states, and of those with a shallow or localised carrier.", "The remaining notes are on the crystal's structure and ground state.", "Learned potentials relaxed some other structures of this formula and put them higher, and DFT didn't calculate them, so one may still be lower."]}, "run_times": {"this_property": ["Our DFT code, r²SCAN single point (16 atoms, 48 k-points): 7 s on 4 vCPUs (AMD EPYC 9R45).", "Our DFT code, HSE06 single point with band energies (16 atoms, 36 k-points, bands at 6 k-points): 66 s on 16 vCPUs (AMD EPYC).", "Our DFT code, r²SCAN single point with band energies (16 atoms, 108 k-points, bands at 4 k-points): 15 s on 4 vCPUs (AMD EPYC).", "Our DFT code, r²SCAN DFPT Γ-point phonons, permittivity and Born charges with their ground state (16 atoms, 48 k-points, further k-points of its own for the field's response): 91 s on 4 vCPUs (Intel Xeon 6975P-C).", "pydefect, finite-size charge corrections, 23 runs: 2 to 3 s each on 4 vCPUs, summing to 59 s.", "Its runs, timed or not, include those on the perfect crystal, and any on an element, but not those behind its hull of competing phases."]}}